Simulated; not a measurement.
{"material": "amorphous Si₄₂B₃₁Y₂₇ oxynitride with 48% N", "family": "silicate glasses and oxynitrides", "design": {"base": "Si", "second": "B", "second_percent": 31, "third": "Y", "third_percent": 27, "fourth": null, "fourth_percent": 0, "nitrogen": 48}, "nominal_atomic_percent": {"B": 13.03, "N": 27.82, "O": 30.14, "Si": 17.65, "Y": 11.35}, "method": "One cell of this glass, which learned potentials quenched from the melt and DFT then relaxed. One cell's values scatter about the glass's. Springs kept the hot anions from pairing. So fast a quench leaves more disorder than a real glass has, and the composition may really crystallise or unmix. VASP then calculated the cells in r²SCAN+rVV10 at one k-point, without spin. A cell counts as relaxed if no force is over 0.15 eV/Å. A learned potential proposes how the ions follow a strain or a field, and directions in which it slides are pinned. That can leave one cell's modulus a fifth too high. The moduli are Voigt's averages, an upper bound. Neighbours are counted within 1.32 times the cation's usual distance to its three nearest anions, and their means are over the cations. The mean bond length averages each kind of bond's median. The formation energy is from the elements' crystals and molecules, whose runs had their own cutoff and k-meshes, with no correction. The electrons' responses are plain r²SCAN's. The spectrum is of independent electrons on a finer mesh, with the empty bands raised by HSE06's shift. Tauc's line is fitted where α is 30,000 to 200,000 per cm, and no gap is given where it ends well below the cells' lowest transitions. The index is at 633 nm, from ε∞ in a finite field, with that spectrum's dispersion.", "check_against_measurements": {"summary": "Against measurements on dense films and bulk glasses of oxides and oxynitrides, this method's mean error, and its root-mean-square error in a change, were: density 1% low and 5% (45 cases); Young's modulus 18% low and 21% (29 cases); index 1% high and 3% (34 cases); dielectric constant κ 3% low and 37% (76 cases); Tauc gap 13% low and 23% (31 cases, and 1 with no value). Over amorphous materials of all sorts, they were 1% high and 2% for 50 bond lengths, and 1% high and 13% for 53 coordination numbers. No formation energy or thermal conductivity was compared.", "properties": {"density": {"bar": "met", "least_change_taken_as_resolved": "12%"}, "Young's modulus": {"bar": "missed, with an error in a change of 21% (23% among films), against a bar of 11% and 64% for predicting no change", "least_change_taken_as_resolved": "26%"}, "refractive index": {"bar": "missed, with an error in a change of 4.1% among films, against a bar of 3.5% and 19% for predicting no change", "least_change_taken_as_resolved": "7%"}, "dielectric constant κ": {"bar": "missed, with an error in a change of 37% (45% among films), against a bar of 15% and 90% for predicting no change", "least_change_taken_as_resolved": "57%"}, "Tauc gap": {"bar": "missed, with an error in a change of 23%, against a bar of 9% and 39% for predicting no change", "least_change_taken_as_resolved": "26%"}, "mean bond length": {"bar": "missed, with an error in a change of 2.7% among films, against a bar of 2% and 22% for predicting no change", "least_change_taken_as_resolved": "4%"}, "mean coordination number": {"bar": "missed, with an error in a change of 13% (15% among films), against a bar of 10% and 69% for predicting no change", "least_change_taken_as_resolved": "17%"}}}, "caution": "Some of these results are doubtful; see the notes after them.", "atoms_in_the_cell": {"B": 13, "N": 28, "O": 30, "Si": 18, "Y": 11}, "density_g_per_cm3": 3.427, "youngs_modulus_gpa": 106.982, "mean_coordination": 4.333, "mean_bond_length_angstrom": 1.899, "formation_energy_ev_per_atom": -2.16, "static_dielectric_constant": 10.179, "refractive_index": 1.896, "tauc_gap_ev": 4.228, "bulk_modulus_gpa": 92.323, "shear_modulus_gpa": 40.93, "electronic_dielectric_constant": 3.492, "hse06_gap_between_levels_at_gamma_ev": 4.378, "failures": [], "structure_from_the_learned_potential": {"cubic_cell_side_angstrom": 10.695, "positions_angstrom": {"B": [[9.681, 7.262, 5.72], [2.23, 7.486, 6.159], [1.258, 1.919, 5.207], [7.193, 0.288, 6.68], [8.658, 4.973, 6.722], [4.285, 8.739, 5.7], [5.899, 7.141, 4.073], [10.403, 7.934, 3.563], [1.058, 8.436, 8.251], [2.122, 5.263, 1.416], [9.117, 6.702, 1.624], [7.314, 7.311, 10.257], [4.136, 0.447, 4.404]], "N": [[4.162, 1.766, 4.923], [3.225, 0.495, 7.187], [2.016, 7.485, 7.653], [1.561, 4.062, 1.367], [3.952, 7.687, 9.832], [3.501, 1.466, 0.685], [6.857, 3.213, 4.143], [4.841, 7.323, 4.997], [10.378, 1.753, 8.042], [10.13, 5.882, 1.104], [4.758, 10.425, 9.622], [1.039, 0.542, 5.35], [2.679, 8.797, 5.55], [4.855, 9.884, 4.819], [6.035, 0.688, 7.248], [2.349, 6.199, 5.554], [9.439, 6.239, 6.483], [7.285, 4.983, 7.115], [1.118, 1.083, 9.886], [4.499, 6.169, 7.446], [2.656, 6.468, 1.25], [4.704, 4.513, 5.202], [0.912, 9.761, 7.641], [7.752, 6.962, 1.094], [9.534, 3.818, 6.59], [4.643, 8.812, 7.273], [0.287, 8.092, 9.373], [10.047, 8.295, 4.936]], "O": [[6.722, 8.233, 3.762], [7.097, 4.315, 1.178], [6.304, 5.912, 3.381], [3.336, 0.271, 3.295], [7.317, 10.641, 3.552], [9.536, 1.046, 3.232], [4.712, 3.877, 2.504], [1.126, 1.344, 1.849], [7.778, 2.661, 8.394], [1.409, 3.759, 8.751], [8.338, 1.139, 6.409], [6.361, 0.744, 1.084], [4.167, 2.982, 7.505], [5.453, 2.396, 9.951], [9.833, 3.256, 2.159], [4.795, 9.098, 1.441], [9.336, 7.437, 2.809], [9.394, 9.06, 0.628], [8.34, 7.708, 9.282], [10.14, 3.419, 10.371], [7.427, 9.708, 5.971], [9.382, 10.242, 9.005], [6.51, 8.585, 10.379], [6.583, 6.287, 9.639], [1.925, 2.748, 6.12], [2.055, 9.728, 0.97], [0.894, 8.25, 3.014], [5.218, 6.424, 1.238], [4.163, 4.9, 10.126], [0.939, 2.625, 4.026]], "Si": [[4.89, 8.96, 10.512], [5.092, 1.034, 0.068], [0.019, 2.023, 2.798], [0.138, 0.236, 8.646], [10.552, 4.283, 1.034], [4.02, 6.305, 0.171], [3.434, 2.032, 6.427], [5.568, 4.228, 3.83], [0.404, 2.617, 9.319], [6.628, 5.792, 1.647], [2.001, 10.24, 6.391], [3.737, 7.501, 8.115], [8.99, 2.432, 7.383], [4.051, 5.9, 5.814], [9.485, 8.778, 9.718], [4.72, 10.475, 7.845], [2.013, 0.608, 0.615], [6.507, 9.697, 4.564]], "Y": [[6.72, 4.113, 9.536], [6.179, 3.07, 6.322], [3.366, 3.059, 9.576], [7.332, 9.299, 1.65], [3.135, 8.852, 3.015], [6.681, 6.993, 7.525], [3.137, 2.493, 2.788], [0.842, 7.857, 0.774], [9.602, 10.509, 5.036], [0.881, 4.932, 6.849], [7.56, 2.247, 2.442]]}}, "structure_relaxed_by_dft": {"cubic_cell_side_angstrom": 10.655, "positions_angstrom": {"B": [[9.644, 7.188, 5.757], [2.191, 7.447, 6.093], [1.227, 1.914, 5.17], [7.203, 0.229, 6.636], [8.662, 4.908, 6.763], [4.267, 8.685, 5.681], [5.88, 7.092, 4.078], [10.356, 7.957, 3.567], [1.035, 8.372, 8.2], [2.032, 5.388, 1.532], [9.028, 6.699, 1.601], [7.23, 7.235, 10.237], [4.141, 0.446, 4.348]], "N": [[4.162, 1.76, 4.868], [3.229, 0.486, 7.122], [1.959, 7.399, 7.593], [1.523, 4.158, 1.466], [3.868, 7.729, 9.814], [3.514, 1.535, 0.619], [6.951, 3.215, 4.265], [4.833, 7.282, 5.005], [10.396, 1.698, 7.968], [10.023, 5.883, 1.055], [4.778, 10.458, 9.562], [1.035, 0.533, 5.302], [2.662, 8.751, 5.516], [4.833, 9.826, 4.782], [6.043, 0.645, 7.183], [2.331, 6.163, 5.481], [9.416, 6.201, 6.571], [7.318, 4.902, 7.25], [1.07, 1.023, 9.863], [4.418, 6.097, 7.432], [2.566, 6.618, 1.436], [4.685, 4.48, 5.171], [0.915, 9.69, 7.583], [7.655, 6.956, 1.108], [9.534, 3.771, 6.547], [4.596, 8.755, 7.264], [0.274, 8.072, 9.344], [10.006, 8.195, 4.949]], "O": [[6.704, 8.175, 3.744], [7.169, 4.311, 1.247], [6.284, 5.861, 3.392], [3.365, 0.289, 3.216], [7.287, 10.599, 3.551], [9.522, 0.987, 3.124], [4.902, 3.702, 2.505], [1.181, 1.408, 1.816], [7.822, 2.499, 8.312], [1.411, 3.714, 8.716], [8.359, 1.067, 6.314], [6.355, 0.781, 1.053], [4.17, 2.963, 7.438], [5.537, 2.54, 9.928], [9.77, 3.244, 2.118], [4.812, 9.077, 1.416], [9.327, 7.487, 2.741], [9.275, 9.045, 0.562], [8.28, 7.585, 9.235], [10.087, 3.42, 10.299], [7.417, 9.592, 5.946], [9.295, 10.152, 8.857], [6.459, 8.53, 10.268], [6.51, 6.161, 9.66], [1.927, 2.741, 6.07], [2.082, 9.718, 0.957], [0.849, 8.428, 3.044], [5.121, 6.33, 1.267], [3.702, 5.05, 10.146], [0.875, 2.631, 4.008]], "Si": [[4.863, 8.982, 10.436], [5.116, 1.134, 0.024], [0.019, 2.021, 2.743], [0.13, 0.18, 8.597], [10.5, 4.3, 1.028], [3.855, 6.404, 0.268], [3.433, 2.02, 6.36], [5.637, 4.17, 3.877], [0.408, 2.562, 9.27], [6.561, 5.757, 1.658], [1.996, 10.193, 6.344], [3.676, 7.444, 8.101], [9.025, 2.342, 7.273], [4.017, 5.854, 5.781], [9.395, 8.71, 9.617], [4.708, 10.43, 7.792], [2.047, 0.636, 0.591], [6.482, 9.63, 4.552]], "Y": [[7.133, 4.037, 9.585], [6.201, 3.038, 6.402], [3.432, 3.165, 9.477], [7.253, 9.299, 1.616], [3.121, 8.816, 2.978], [6.615, 6.903, 7.559], [3.147, 2.538, 2.772], [0.726, 7.955, 0.832], [9.574, 10.42, 4.926], [0.925, 4.906, 6.849], [7.506, 2.251, 2.496]]}}, "notes_on_the_results": {"known_limit": "Over the 6 cells of amorphous Si₄₂B₃₁Y₂₇ oxynitride with 48% N, 7 of the 78 B atoms have only two neighbours. The learned potential's fast quench often leaves such atoms, so boron's coordination here, and the properties that depend on it, needn't be a real glass's."}, "run_times": ["melt and quench on the learned potential PET-MAD-S 1.6 (with VASP's single points, to correct its pressure), 6 runs (100 to 102 atoms): 3,353 to 6,913 s each on 4 vCPUs (AMD EPYC, Intel Xeon).", "r²SCAN+rVV10 relaxation in VASP, 6 runs (100 to 102 atoms): 439 to 975 s each on 16 vCPUs (AMD EPYC).", "r²SCAN response to a field in VASP, 4 runs (100 atoms): 870 to 2,085 s each on 16 vCPUs (AMD EPYC, Intel Xeon).", "r²SCAN+rVV10 force constants in VASP, 4 runs (100 atoms): 542 to 819 s each on 16 vCPUs (AMD EPYC).", "r²SCAN+rVV10 elastic constants in VASP, 6 runs (100 to 102 atoms): 599 to 1,004 s each on 16 vCPUs (AMD EPYC, Intel Xeon).", "HSE06 levels in VASP, 4 runs (100 atoms): 132 to 226 s each on 16 vCPUs (AMD EPYC).", "r²SCAN optical spectrum in VASP, 4 runs (100 atoms): 481 to 741 s each on 16 vCPUs (AMD EPYC, Intel Xeon).", "r²SCAN response to a field in VASP (again, by damped steps, as the Born charges had missed their sum rule) (100 atoms): 2,538 s on 16 vCPUs (AMD EPYC)."]}